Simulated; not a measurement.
{"formula": "LaRh", "space_group": "Cmcm", "property": "relaxed structure and ground state", "method": {"name": "rVV10", "program": "VASP 6.6.1", "in_general": "The crystal is relaxed with density functional theory in VASP, a plane-wave PAW code, using rVV10, a nonlocal van der Waals functional, with spin. DFT starts from a learned potential's guess (PET-MAD or PET-OMat) where that lies near the starting structure, and from the starting structure too where the guess goes far. A few collinear magnetic orders are tried wherever a moment survives, and the relaxation keeps the starting symmetry unless such an order lowers it. All this is at 0 K, for perfectly ordered crystals, without zero-point energy, spin–orbit coupling or a Hubbard U. VASP gives the energies, forces and stresses, and our own optimiser moves the atoms and the cell, with the stress corrected for the finite cutoff."}, "values": {"volume_Å3_per_atom": 24.62, "density_g_per_cm3": 8.15, "formation_energy_eV_per_atom": -0.734, "band_gap_eV": 0.0, "magnetic_order": "none"}, "structure": {"cell": {"a": 4.028, "b": 11.377, "c": 4.298}, "sites": [["La", "4c", 0, 0.1389, 0.25], ["Rh", "4c", 0, 0.4103, 0.25]], "relaxed_in": "rVV10", "starting_structure": "a calculated one from the Materials Project", "before_relaxation": {"space_group": "Cmcm", "cell": {"a": 3.965, "b": 11.485, "c": 4.148}, "sites": [["La", "4c", 0, 0.1386, 0.25], ["Rh", "4c", 0, 0.4116, 0.25]]}}, "notes_on_the_results": {"notes": ["Relaxed LaRh: space group Cmcm, 4 atoms in the primitive cell, 24.62 Å³ per atom, 8.15 g/cm³", "Neighbours: La has 7 Rh (4 at 3.00, 1 at 3.09 and 2 at 3.29 Å) and 8 La (2 at 3.82, 4 at 3.88 and 2 at 4.03 Å). Rh has 2 Rh at 2.96 Å and 7 La (4 at 3.00, 1 at 3.09 and 2 at 3.29 Å).", "Formation energy: −0.734 eV per atom, from double hcp La (space group P6_3/mmc) and fcc Rh (space group Fm-3m).", "Magnetism: no moments. No lower state came from starting with parallel spins.", "Band gap (rVV10): none, so it is a metal. The density of states at the Fermi level, averaged over about 0.1 eV, is 0.36 per eV per atom."]}, "run_times": {"this_calculation": ["VASP, rVV10 single point, 3 runs (4 atoms, light settings): from 40 s (240 k-points) to 80 s (240 k-points, spin-polarised) on 16 vCPUs (AMD EPYC), summing to 2.8 min.", "The learned potential PET-OMat, finite-difference Hessian to precondition DFT's relaxation, 2 runs (4 atoms): 9 to 12 s each on 4 vCPUs (Intel Xeon).", "VASP, rVV10 relaxation, 2 runs (4 atoms, 4 steps): 3.4 min (200 k-points) and 7.6 min (1,200 k-points) on 16 vCPUs.", "VASP, rVV10 single point with band energies (4 atoms, 480 k-points, bands at 214 k-points): 2.2 min on 16 vCPUs (AMD EPYC).", "Together these used 4.3 vCPU-hours."]}}